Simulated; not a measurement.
{"formula": "Zr3PdPt2In2Ga", "space_group": "Amm2", "property": "Bader charges", "method": {"name": "r²SCAN, with Bader's analysis of the density", "program": "our DFT code", "known_error": "In our tests on over 100 crystals, our DFT code's and VASP's mean charges of an element differed by 0.01 e in the median, and by about 0.3 e at most, in perchlorates, where our DFT code's match a calculation with all the electrons."}, "notes": ["A Bader charge is not an oxidation state: in a salt it's usually smaller, and in an alloy it also counts how the atoms share the space.", "Our own script averages the atoms' charges, and gives any maximum of the density on a bond between two like atoms of a non-metal or metalloid to those atoms.", "Electrons between the atoms, as in an electride, count as an atom's unless the density has a maximum there.", "The values leave out spin–orbit coupling."], "values": {"mean_charges_e": {"Zr": 1.71, "Pd": -1.24, "Pt": -1.98, "In": 0.02, "Ga": 0.05}, "mean_basin_volumes_Å3": {"Zr": 14.3, "Pd": 20.4, "Pt": 25.6, "In": 19.7, "Ga": 15.6}}, "structure": {"cell": {"a": 3.603, "b": 12.807, "c": 7.349}, "sites": [["Zr", "2a", 0, 0, 0], ["Zr", "4d", 0, 0.1974, 0.3806], ["Pd", "2a", 0, 0, 0.5637], ["Pt", "4e", 0.5, 0.1642, 0.0941], ["In", "4e", 0.5, 0.1298, 0.7196], ["Ga", "2b", 0.5, 0, 0.3181]], "relaxed_in": "r²SCAN", "starting_structure": "a calculated one from the Open Quantum Materials Database"}, "ground_state": {"method": "r²SCAN", "program": "our DFT code", "energy_above_hull_meV_per_atom": 1, "magnetic_order": "none"}, "run_times": {"this_property": ["Our DFT code, r²SCAN single point with Bader charges (9 atoms, 540 k-points): 66 s on 4 vCPUs (AMD EPYC)."]}}